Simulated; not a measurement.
{"material": "amorphous SiO₂/largely crystalline HfO₂ with an oxide layer of 75% Ho and 25% Ge", "family": "dipole layers between amorphous silica and largely crystalline hafnia", "design": {"dopant": "Ho", "codopant": "Ge", "share": 25}, "added_cations_1e14_per_cm2": {"Ge": 1.81, "Ho": 5.44}, "method": "Learned potentials made this structure. NEP89 quenched the two films, and PET-MAD relaxed them, and then, with every mass set to 25 u, melted the middle of the stack at 5000 K, held it at 3200 K for 4.5 ps, cooled it to 1400 K in 9 ps and then to 100 K, and relaxed it. r²SCAN in our DFT code at 500 eV (PAW, Γ point, dipole correction) then relaxed it for up to 12 steps, towards 0.12 eV/Å. Atoms tagged 0 stayed where the potentials put them, and those tagged 2 moved as one body. The undoped stacks' and crystalline oxides' values were calculated beforehand in our DFT code, with the same PAW files. A threshold shift is the vacuum step of a blank, which is the same stack with a layer of HfO₂, less this stack's. The learned potential is poor for open 4f shells, so it melted Y in place of Ho, and only the DFT relaxation tells the two apart. There Ho is trivalent, with its 4f electrons held in the core, so their levels are left out of the gap.", "check_against_measurements": "This method missed its check: for six elements, differences between mean shifts were 0.32 V off, where 0.25 was allowed and predicting no change gives 0.44. That supports a large change's direction, and not its size. The other quantities are unchecked. No measured shift was compared for Ge. No measured shift was compared for Ho.", "limits": "There is no silicon channel, gate metal or fixed charge, and the layer was put at the interface by hand. The potentials have no explicit long-range electrostatics. PET-MAD's energies favour large dipoles more than r²SCAN's do, so it probably exaggerates differences between layers. The slab's free faces can set its gap. The melt's height is fixed by an assumed volume for each oxide, which the added thickness mostly repeats.", "note": "This is one small glass. Its step scatters from glass to glass by 0.6 to 1.2 V, depending on the layer, so only the mean of many is a prediction. A state's shares are as our DFT code divides it among the atoms, and another division would give other shares.", "caution": "Some of these results are doubtful; see the notes after them.", "zero_of_the_shifts": "The blank only adds HfO₂ to HfO₂, which should shift nothing, yet its vacuum step lies 0.26 ± 0.05 V from that of the stack with no layer, for an unknown cause. So the zero of these shifts is unsure by about that much, and those from the blank were mostly more negative than the measured ones.", "threshold_shift_of_all_cells_V": {"mean": -0.332, "standard_error": 0.077, "cells": 127, "mean_from_the_stack_with_no_layer": -0.067}, "r2SCAN": {"vacuum_step_hafnia_less_silica_eV": -1.584, "slab_gap_eV": 3.847, "highest_filled_state_shares": {"Si": 0.01, "O": 0.95, "Hf": 0.03, "Ho": 0.01, "Ge": 0.0}, "lowest_empty_state_shares": {"Si": 0.0, "O": 0.42, "Hf": 0.58, "Ho": 0.0, "Ge": 0.0}, "threshold_shift_V": -0.499, "largest_force_left_eV_per_angstrom": 0.407, "dopants": {"Ge": {"effective_coordination_number": 4.4, "oxygen_bond_angstrom": 1.811, "share_of_its_oxygens_on_Si": 0.0, "share_of_its_oxygens_on_Hf": 0.9}, "Ho": {"effective_coordination_number": 4.65, "oxygen_bond_angstrom": 2.219, "share_of_its_oxygens_on_Si": 0.52, "share_of_its_oxygens_on_Hf": 0.63}}, "Si_O_Si_bridges": 42, "oxygens_on_one_Si": 13, "O_O_bonds": 0}, "structure_from_the_learned_potentials": {"cell_angstrom": [10.5, 10.5, 29.0], "elements": "Si Si Si O O Si O Si O O O O O Si O Si O Si O O O Si O O Si O O O O O Si Si Si O Si Si O Si O O O O Si O Si O O O O O Si Si O O O Si Si O O O Si O O Si O O O O O O O O Hf O O O Hf O O O O O O O O O O O Hf Hf O O O O Hf O Hf Hf Hf Hf Hf O O O O Hf O Hf O Hf Hf O O O O Hf O O Hf O Hf Hf Hf O O Hf Hf O Hf Hf O O O O Hf O O O O O O O O O O Ho Ho O O O O Ge Ho O O O Ho O O O Ge Ho O O Ho", "tags": "100000100111101010100010000011111100110000011010001111111110111101101000122212212212222111111221112121211212122211211122211221112212212111221221111111111111111111111", "positions_angstrom": [[4.328, 5.034, 11.53], [4.351, 6.326, 8.736], [2.448, 8.462, 7.887], [2.838, 4.144, 6.047], [7.627, 9.33, 5.189], [5.653, 1.527, 7.636], [5.229, 0.674, 8.95], [7.677, 0.293, 5.883], [6.146, 0.677, 6.317], [0.495, 4.459, 12.611], [4.908, 8.825, 16.085], [5.64, 5.562, 12.134], [3.906, 6.213, 10.329], [7.079, 5.138, 5.989], [7.991, 9.204, 10.547], [1.261, 4.443, 6.296], [1.024, 6.038, 9.824], [0.442, 7.311, 6.237], [4.319, 9.368, 10.745], [1.574, 8.473, 6.503], [0.241, 3.421, 5.495], [9.214, 2.897, 5.812], [8.363, 4.321, 12.405], [8.537, 1.519, 5.153], [8.112, 7.9, 5.819], [5.745, 7.101, 8.577], [7.882, 7.853, 7.44], [10.353, 6.924, 7.688], [9.935, 3.95, 10.236], [10.263, 0.388, 19.632], [0.226, 7.481, 9.283], [9.371, 9.984, 9.975], [8.419, 7.61, 11.051], [1.947, 3.488, 10.05], [7.291, 6.694, 8.429], [4.309, 4.074, 6.725], [6.252, 9.214, 14.012], [9.927, 0.593, 12.554], [3.362, 9.729, 8.235], [4.557, 2.524, 7.037], [8.149, 4.062, 5.428], [8.451, 0.153, 7.301], [8.473, 1.536, 8.17], [9.988, 9.027, 8.878], [3.933, 10.455, 9.583], [7.405, 5.312, 7.581], [1.722, 8.291, 9.371], [3.285, 7.091, 7.801], [7.002, 2.208, 8.239], [9.685, 7.836, 5.385], [5.11, 8.118, 14.589], [9.709, 3.736, 11.865], [7.727, 7.489, 12.452], [5.646, 6.661, 14.884], [9.846, 2.147, 12.223], [0.521, 9.99, 15.019], [2.958, 2.633, 10.941], [8.946, 1.012, 9.607], [4.329, 3.528, 10.924], [4.376, 4.826, 8.16], [1.948, 4.096, 13.187], [7.929, 6.59, 9.876], [2.472, 2.687, 12.505], [0.792, 4.479, 9.508], [0.984, 4.418, 7.916], [3.081, 1.133, 10.333], [1.898, 10.233, 15.748], [9.368, 2.627, 7.41], [10.343, 10.238, 11.24], [7.318, 6.586, 5.255], [1.026, 5.926, 5.659], [5.529, 4.662, 5.8], [0.73, 9.23, 19.179], [3.82, 6.377, 22.025], [6.307, 1.131, 23.784], [3.82, 9.876, 22.027], [6.261, 3.135, 19.484], [6.349, 6.377, 21.827], [1.102, 6.373, 21.848], [4.47, 2.572, 18.343], [6.306, 4.628, 23.781], [3.507, 1.123, 23.845], [1.939, 4.062, 14.805], [8.747, 8.125, 23.847], [1.061, 4.624, 23.804], [6.307, 8.134, 23.777], [9.076, 2.87, 22.033], [3.269, 4.883, 17.314], [7.02, 10.404, 19.6], [3.888, 10.05, 19.844], [7.202, 8.327, 19.694], [0.01, 8.446, 14.844], [5.598, 1.292, 12.879], [6.349, 9.884, 21.823], [2.358, 6.374, 23.428], [10.126, 7.757, 20.221], [3.893, 6.276, 19.298], [7.89, 10.106, 15.045], [10.194, 1.122, 22.328], [1.273, 4.137, 16.726], [7.6, 9.875, 23.412], [5.351, 6.69, 18.078], [1.103, 9.875, 21.847], [9.947, 3.156, 16.889], [2.0, 7.33, 19.251], [2.358, 2.873, 23.427], [10.025, 7.545, 10.854], [10.191, 4.622, 22.33], [7.769, 1.795, 19.265], [7.599, 6.375, 23.414], [2.358, 9.874, 23.428], [9.076, 9.873, 22.031], [10.357, 8.833, 17.565], [5.393, 1.068, 20.252], [6.351, 2.873, 21.825], [2.876, 2.932, 19.588], [6.484, 3.762, 17.497], [5.36, 9.858, 18.433], [7.599, 2.871, 23.414], [3.507, 8.124, 23.844], [4.938, 4.627, 22.308], [6.551, 8.207, 17.571], [8.176, 6.559, 19.993], [1.104, 2.868, 21.845], [3.822, 2.876, 22.029], [9.659, 7.333, 16.291], [4.741, 3.747, 16.585], [4.362, 8.075, 20.267], [4.937, 8.128, 22.306], [4.939, 1.126, 22.308], [4.736, 4.534, 20.15], [1.062, 8.126, 23.805], [8.745, 4.621, 23.845], [7.759, 10.126, 17.756], [10.192, 8.124, 22.33], [7.83, 8.319, 15.958], [1.722, 2.674, 18.054], [0.296, 5.798, 17.185], [1.063, 1.126, 23.805], [8.749, 1.121, 23.846], [0.621, 0.21, 13.562], [9.077, 6.374, 22.035], [3.506, 4.626, 23.843], [10.001, 5.135, 20.068], [2.561, 9.827, 18.43], [3.717, 0.062, 16.646], [8.479, 4.654, 17.308], [9.717, 0.28, 15.701], [8.302, 6.804, 17.994], [5.84, 3.784, 14.725], [6.864, 1.208, 15.454], [5.698, 2.052, 14.415], [9.466, 1.159, 17.778], [2.787, 1.144, 20.359], [4.292, 1.97, 15.606], [2.229, 4.908, 19.878], [7.178, 5.598, 13.669], [3.928, 8.231, 13.438], [2.975, 5.269, 12.508], [7.482, 4.748, 19.664], [0.926, 6.142, 19.965], [2.897, 7.814, 11.641], [8.661, 5.753, 15.468], [8.456, 0.047, 13.109], [6.326, 9.932, 12.043]]}, "structure_after_r2SCAN": {"cell_angstrom": [10.5, 10.5, 29.0], "elements": "Si Si Si O O Si O Si O O O O O Si O Si O Si O O O Si O O Si O O O O O Si Si Si O Si Si O Si O O O O Si O Si O O O O O Si Si O O O Si Si O O O Si O O Si O O O O O O O O Hf O O O Hf O O O O O O O O O O O Hf Hf O O O O Hf O Hf Hf Hf Hf Hf O O O O Hf O Hf O Hf Hf O O O O Hf O O Hf O Hf Hf Hf O O Hf Hf O Hf Hf O O O O Hf O O O O O O O O O O Ho Ho O O O O Ge Ho O O O Ho O O O Ge Ho O O Ho", "tags": "100000100111101010100010000011111100110000011010001111111110111101101000122212212212222111111221112121211212122211211122211221112212212111221221111111111111111111111", "positions_angstrom": [[4.352, 5.101, 11.534], [4.351, 6.326, 8.736], [2.448, 8.462, 7.887], [2.838, 4.144, 6.047], [7.627, 9.33, 5.189], [5.653, 1.527, 7.636], [5.258, 0.648, 8.956], [7.677, 0.293, 5.883], [6.146, 0.677, 6.317], [0.492, 4.5, 12.572], [4.905, 9.038, 15.682], [5.663, 5.666, 12.119], [3.904, 6.256, 10.322], [7.079, 5.138, 5.989], [8.024, 9.14, 10.529], [1.261, 4.443, 6.296], [1.061, 6.06, 9.813], [0.442, 7.311, 6.237], [4.268, 9.398, 10.73], [1.574, 8.473, 6.503], [0.241, 3.421, 5.495], [9.214, 2.897, 5.812], [8.351, 4.171, 12.398], [8.537, 1.519, 5.153], [8.112, 7.9, 5.819], [5.745, 7.101, 8.577], [7.882, 7.853, 7.44], [10.353, 6.924, 7.688], [9.944, 3.969, 10.217], [10.189, 0.361, 19.391], [0.235, 7.49, 9.249], [9.366, 9.946, 9.902], [8.491, 7.565, 11.05], [1.97, 3.529, 10.04], [7.291, 6.694, 8.429], [4.309, 4.074, 6.725], [6.245, 9.254, 13.585], [10.003, 0.563, 12.403], [3.362, 9.729, 8.235], [4.557, 2.524, 7.037], [8.149, 4.062, 5.428], [8.451, 0.153, 7.301], [8.473, 1.536, 8.17], [9.987, 9.012, 8.796], [3.913, 10.479, 9.566], [7.405, 5.312, 7.581], [1.723, 8.311, 9.361], [3.285, 7.091, 7.801], [7.002, 2.208, 8.239], [9.685, 7.836, 5.385], [5.132, 8.21, 14.274], [9.737, 3.704, 11.84], [7.963, 7.328, 12.481], [5.829, 6.894, 14.91], [10.041, 2.136, 12.162], [0.57, 9.899, 14.831], [3.006, 2.688, 10.912], [8.855, 0.971, 9.615], [4.363, 3.607, 10.899], [4.376, 4.826, 8.16], [1.951, 4.117, 13.118], [7.96, 6.578, 9.865], [2.507, 2.714, 12.47], [0.807, 4.503, 9.502], [0.984, 4.418, 7.916], [3.103, 1.206, 10.26], [1.88, 10.338, 15.583], [9.368, 2.627, 7.41], [10.425, 10.252, 11.064], [7.318, 6.586, 5.255], [1.026, 5.926, 5.659], [5.529, 4.662, 5.8], [0.706, 9.179, 18.944], [3.71, 6.211, 21.556], [6.197, 0.965, 23.315], [3.71, 9.711, 21.557], [6.162, 2.952, 19.055], [6.239, 6.212, 21.358], [0.992, 6.207, 21.379], [4.357, 2.392, 17.877], [6.196, 4.462, 23.312], [3.397, 0.957, 23.376], [1.945, 4.051, 14.736], [8.637, 7.959, 23.378], [0.951, 4.458, 23.335], [6.197, 7.968, 23.308], [8.966, 2.704, 21.564], [3.193, 4.864, 17.072], [6.987, 10.279, 19.035], [3.879, 9.857, 19.408], [7.152, 8.261, 19.182], [0.215, 8.311, 14.748], [5.586, 1.469, 12.5], [6.239, 9.718, 21.354], [2.248, 6.208, 22.958], [9.989, 7.613, 19.757], [3.701, 6.112, 18.907], [7.836, 10.143, 14.825], [10.084, 0.956, 21.858], [1.197, 4.068, 16.596], [7.49, 9.709, 22.943], [5.219, 6.541, 17.705], [0.993, 9.709, 21.378], [9.896, 3.104, 16.664], [1.922, 7.249, 18.945], [2.248, 2.707, 22.958], [10.086, 7.576, 10.815], [10.081, 4.456, 21.861], [7.741, 1.734, 18.773], [7.489, 6.209, 22.945], [2.248, 9.708, 22.959], [8.966, 9.707, 21.562], [10.24, 8.894, 17.348], [5.375, 0.936, 19.769], [6.241, 2.707, 21.356], [2.794, 2.78, 19.242], [6.374, 3.687, 17.103], [5.319, 9.696, 17.984], [7.489, 2.705, 22.944], [3.397, 7.958, 23.375], [4.828, 4.461, 21.839], [6.35, 7.98, 17.007], [7.978, 6.442, 19.62], [0.994, 2.702, 21.376], [3.712, 2.71, 21.56], [9.622, 7.304, 16.09], [4.628, 3.737, 16.232], [4.324, 7.915, 19.825], [4.827, 7.962, 21.837], [4.829, 0.961, 21.838], [4.546, 4.314, 19.703], [0.953, 7.96, 23.336], [8.635, 4.455, 23.376], [7.689, 10.202, 17.174], [10.082, 7.959, 21.86], [7.927, 8.271, 15.589], [1.699, 2.45, 17.635], [0.29, 5.781, 17.303], [0.953, 0.96, 23.335], [8.639, 0.955, 23.377], [0.696, 0.021, 13.338], [8.967, 6.208, 21.566], [3.396, 4.46, 23.373], [9.778, 4.968, 19.64], [2.501, 9.695, 18.078], [3.705, 0.23, 16.388], [8.375, 4.518, 17.106], [9.722, 0.203, 15.395], [8.153, 6.648, 17.608], [5.743, 3.901, 14.414], [6.878, 1.34, 15.042], [5.685, 2.164, 14.06], [9.533, 1.075, 17.465], [2.788, 0.978, 19.962], [4.252, 1.995, 15.173], [1.988, 4.728, 19.348], [7.266, 5.584, 13.579], [3.884, 8.082, 13.259], [2.985, 5.292, 12.487], [7.275, 4.636, 19.281], [0.676, 5.993, 19.258], [2.78, 7.816, 11.525], [8.832, 5.605, 15.287], [8.492, 0.093, 12.886], [6.347, 10.17, 11.716]]}, "notes_on_the_results": {"known_limit": "Where our DFT code holds a lanthanide's 4f shell in the core, it uses pslibrary's PAW files with an added f projector. That projector was set by agreement with VASP, so a repeat in VASP isn't wholly independent. "}, "run_times": ["melt and quench of 2 cells with the learned potential PET-MAD, 64 runs (165 atoms): 2,125 to 6,753 s each on 4 vCPUs (AMD EPYC, Intel Xeon).", "r²SCAN relaxation in our DFT code, 128 runs (165 atoms): 125 to 867 s each on 16 vCPUs (AMD EPYC, Intel Xeon).", "HSE06 single point in our DFT code, 4 runs (165 atoms): 452 to 1,089 s each on 16 vCPUs (AMD EPYC, Intel Xeon)."]}